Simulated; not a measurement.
{"formula": "BaAgScSe3", "space_group": "Cmcm", "property": "lattice thermal conductivity", "of": {"temperature_K": 600}, "method": {"name": "the phonons' Boltzmann equation with three-phonon, four-phonon and isotope scattering, and wave-like tunnelling between branches, on forces from r²SCAN+rVV10", "program": "The DFT code, phono3py 4.13 and FourPhonon 1.3, with our own scripts for the force constants", "known_error": "In our tests near 300 K, some in PBEsol, crystals that were too anharmonic for this method or had imaginary modes came out at 0.3 to 4 times the measured value."}, "notes": ["The crystal is taken as perfectly ordered, and any mixing of its elements on one kind of site, as in a solid solution, would usually lower the conductivity, and greatly if their masses differ widely.", "An element's sites are numbered in the order in which the structure lists them.", "Wavevectors q are in the reciprocal axes of the conventional cell.", "The remaining notes are on the crystal's structure and ground state.", "r²SCAN+rVV10 puts Cu's and Ag's filled d levels too high, so such a compound's gap is typically 0.6 to 1.1 eV too narrow, and can close."], "caution": "Some of these results are doubtful; see the notes after them.", "values": {"conductivity_W_per_m_K": null}, "structure": {"cell": {"a": 4.149, "b": 13.963, "c": 10.398}, "sites": [["Ag", "4c", 0, 0.4651, 0.25], ["Ba", "4c", 0, 0.7517, 0.25], ["Sc", "4a", 0, 0, 0], ["Se", "4c", 0, 0.0759, 0.25], ["Se", "8f", 0, 0.3679, 0.0404]], "relaxed_in": "r²SCAN+rVV10", "starting_structure": "a calculated one from the Alexandria database"}, "ground_state": {"method": "r²SCAN+rVV10", "program": "dft", "energy_above_hull_meV_per_atom": 27, "magnetic_order": "none"}, "notes_on_the_results": {"notes": ["The conductivity isn't settled, since in displacements as large as thermal motion's at 600 K the cubic forces are 30.0% of the harmonic ones, and we trust force constants of the lattice at rest only up to 30%. The fitted force constants give no imaginary phonon.", "Its phonons' widths are on average 8.7% of their frequencies, where we trust this perturbation theory only up to 8%. The solution itself came to 0.79 W/(m K), as a mean over directions. That and the figures below may be far off, and count as no values. In our tests, crystals that were too anharmonic mostly came out at 0.4 to 0.9 times their measured conductivities, but CuI at 4 times. The force constants were fitted to the forces in 118 randomly displaced supercells, with Born charges found by perturbation theory with r²SCAN.", "By direction, the solution came to 1.04 W/(m K) along a, 0.62 along b and 0.72 along c.", "The heat capacity is 1.64 MJ/(m³ K). In displacements as large as classical thermal motion's, the cubic forces are 30% of the harmonic ones. The strongest bonds set that figure, which says little of a loosely held atom. Over all the modes, most of which carry little heat, the phonons' widths are on average 8.7% of their frequencies. Four-phonon collisions make 18% of the scattering of those that carry the heat.", "Half of the heat is carried by phonons below 37 cm⁻¹, and nine tenths below 126, in a spectrum that reaches 250. Half is carried by free paths of over 7.8 nm, in modes that hold 0.95% of the heat capacity. Half is carried by phonons that are faster than 2.0 km/s, and half by those that live longer than 3.9 ps. These medians follow whichever modes still carry the heat, so more scattering can raise them.", "By frequency, in steps of 20 cm⁻¹ from zero, the shares of the heat are 19, 35, 18, 6, 7, 4, 1, 3 and 2%, with 3% above 180. By branch, counted from the lowest at each wavevector, the first 6 carry 22, 18, 23, 4, 4 and 1%, and the other 30 together 27%.", "These are the 8 modes with the largest shares of the heat on this mesh of 750 wavevectors, each with its number of equivalent wavevectors, its frequency, speed and lifetime, and their joint share: branch 3 at q = (0, 1/5, 0), ×2, 18 cm⁻¹, 3.7 km/s, 33 ps, 4.3%; branch 3 at q = (1/15, 0, 0), ×2, 22 cm⁻¹, 4.0 km/s, 18 ps, 3.2%; branch 1 at q = (1/15, 1/5, 0), ×4, 15 cm⁻¹, 2.0 km/s, 34 ps, 2.4%; branch 3 at q = (1/15, 0, 1/5), ×4, 33 cm⁻¹, 3.6 km/s, 7.2 ps, 2.0%; branch 3 at q = (1/15, 1/5, 1/5), ×8, 37 cm⁻¹, 3.4 km/s, 4.6 ps, 2.0%; branch 1 at q = (1/15, 0, 0), ×2, 12 cm⁻¹, 2.2 km/s, 37 ps, 1.9%; branch 3 at q = (0, 0, 1/5), ×2, 27 cm⁻¹, 3.9 km/s, 8.8 ps, 1.9%; branch 2 at q = (0, 0, 1/5), ×2, 14 cm⁻¹, 2.1 km/s, 29 ps, 1.8%. The modes nearest Γ also stand for the longer waves that the mesh misses, so their shares, and those of the lowest frequencies, depend on the mesh. The four-phonon rates are sampled at random, so the lifetime and share of a mode that is scattered mostly that way can be far off.", "It would be 17% higher without four-phonon scattering, the same with one isotope of each element, and the same by relaxation times. Tunnelling between modes gives 27% of it, or 0.22 W/(m K), which is left out of the shares of the heat above. Our own correction for the longest sound waves, which phono3py's mesh samples poorly, gives 9% of the conductivity. In grains of 100 nm, whose walls scatter every phonon, it is 0.71 W/(m K), or 90% as much. That includes 0.22 W/(m K) of tunnelling, which was calculated again with the walls' scattering added to the modes' widths. Of the heat in those grains, tunnelling aside, half is carried below 42 cm⁻¹ and nine tenths below 142, and the lowest three branches carry 58%. With tunnelling, the conductivity within such a grain is 0.94 W/(m K) along a, 0.52 along b and 0.65 along c. Tunnelling isn't calculated again for the mean values without four-phonon scattering and with one isotope of each element, but is held at 0.22 W/(m K).", "By the fitted force constants, the lowest optical mode at Γ is 45 cm⁻¹, moving the atoms mostly along a, with 57% of its kinetic energy on Ag, 23% on Ba and 20% on Se (20% on Se1); and the lowest mode of the waves that double the cell, at q = (0, 0, 1/2), is 30 cm⁻¹, moving the atoms mostly along b, with 43% of its kinetic energy on Se (28% on Se2 and 14% on Se1), 27% on Ba and 23% on Ag. Under 40 cm⁻¹ the fit can be off by tens of cm⁻¹, and can hide a weak instability. A mode can be low because its atoms are heavy, so these shares needn't show which atom is held most loosely.", "At 600 K its phonons are strongly damped. Heat then also shifts their frequencies, which is left out, and can change the value by a third or more.", "A separate calculation of its harmonic spectrum, by frozen waves, found no imaginary mode at its own wavevectors.", "The remaining notes are on the crystal's structure and ground state.", "The crystal lies 27 meV per atom above another structure of this formula, one from OQMD in space group Pnma."]}, "run_times": {"this_property": ["Drawing of randomly displaced supercells: 1 s on 4 vCPUs (AMD EPYC).", "r²SCAN+rVV10 single point, 122 runs: from 10 s (36 atoms, 2×2×2 k-mesh) to 70 s (60 atoms, 24 k-points) on 16 vCPUs, summing to 42 min.", "r²SCAN DFPT permittivity and Born charges with their ground state (12 atoms, 96 k-points, further k-points of its own for the field's response): 77 s on 16 vCPUs (AMD EPYC).", "phono3py and FourPhonon, phonon Boltzmann transport with three-phonon scattering and randomly sampled four-phonon processes, after a fit of force constants to given forces (12 atoms, 750 three-phonon q-points): 3.4 min on 16 vCPUs (AMD EPYC).", "Together these used 12 vCPU-hours."]}}